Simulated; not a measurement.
{"material": "AlN with B on 4.17% of the cation sites and La on 4.17% of the cation sites, stress-free", "series": ["AlN with 2 B on cation sites and 2 X on cation sites, in a cell of 48 formula units, stress-free: the element X changes", "AlN with 2 X on cation sites and 2 La on cation sites, in a cell of 48 formula units, stress-free: the element X changes", "AlN with n B on cation sites and n La on cation sites, in a cell of 48 formula units, stress-free: the number n changes"], "method": "Plane-wave PAW DFT in our DFT code, with static nuclei, in a neutral periodic cell of 48 formula units, Al44B2La2N48. Structures were searched with the learned potential PET-MAD, which also proposed the steps, and relaxed on r²SCAN+rVV10's forces at the k-point (¼, ¼, ¼). Values in r²SCAN, PBEsol and LDA are each relaxed again in that functional, on its own lattice, and HSE06's are single points on the r²SCAN+rVV10 structures. Energies, gaps and charges are taken on four k-points that include Γ, after a search for lower electronic states, which also tries spin in the main method, and in the others if the gap is narrow. A gap is between the last filled and the first empty level there, a defect's included. The smooth cutoff is centred at 570 eV, or 510 eV in HSE06. The cell's size and c/a are free, and it keeps its hexagonal or cubic shape. The cations are in one fixed quasi-random arrangement. Coordinations are Hoppe's effective ones, with their weighted bond lengths. The layered structure is the wurtzite's own cell, relaxed with each column's mean buckling held at zero, so it needn't be a minimum. Rock salt and zinc blende have a quasi-random arrangement of their own. Two cells' levels are lined up by the mean electrostatic potential at their N atoms. There is no vibrational, surface or interface energy.", "known_errors": ["The checks against measurements give mean differences, for r²SCAN+rVV10 unless another method is named. Our marks were set beforehand. A value's is in brackets, and changes between compositions or stresses have to be within 50% of their size, with 80% going the right way.", "The lattice constant a, against AlScN and GaScN films: 0.8% off on 13 values (mark 1%); the changes are 31% off; 9 of 9 go the right way. This met our marks.", "The ratio c/a, against AlScN, AlBN, GaScN and ZnMgO films: 0.9% off on 20 values (mark 1.5%); the changes are 33% off; 12 of 12 go the right way. This met our marks.", "The HSE06 gap, against AlScN, AlBN, AlYN and ZnMgO films: 12% off on 13 values (mark 10%); the changes are 39% off; 7 of 8 go the right way. This missed our marks.", "The dopant's share past which rock salt is lower than wurtzite, against where it first appears in films: 33% off on 4 values (mark 25%). This missed our marks. It's 49% against 35 to 40% in AlScN, 37% against 58% in ZnMgO, and 19% against 30% in AlCrN.", "Other dopants weren't checked, nor the effects of vacancies or strain.", "VASP's r²SCAN+rVV10 differs by 1% on 7 energies (of 339 meV per formula unit on average).", "In undoped crystals, on 33 energies (of 350 meV per formula unit on average), the differences from the RPA are 3% for r²SCAN+rVV10, 5% for r²SCAN, 9% for PBEsol, 6% for LDA and 4% for HSE06.", "A doped cell's stress-free phases are searched twice, the second time harder. So a lower form may remain.", "Another quasi-random arrangement of the dopants changed 36 energies between phases by 5% on average, and 27 meV per formula unit at most."], "energy_over_the_wurtzite_phase_meV_per_formula_unit": {"layered hexagonal (held flat)": {"r²SCAN+rVV10": 300.6, "r²SCAN": 306.5, "PBEsol": 262.7, "LDA": 267.0, "HSE06": 296.6, "methods_agree_on_the_sign": "yes"}, "rock salt": {"r²SCAN+rVV10": 420.4, "r²SCAN": 455.1, "PBEsol": 322.6, "LDA": 320.0, "HSE06": 410.6, "methods_agree_on_the_sign": "yes"}, "zinc blende": {"r²SCAN+rVV10": 51.7, "r²SCAN": 52.0, "PBEsol": 48.7, "LDA": 49.1, "HSE06": 56.4, "methods_agree_on_the_sign": "yes"}}, "lowest_of_these": {"r²SCAN+rVV10": "wurtzite", "r²SCAN": "wurtzite", "PBEsol": "wurtzite", "LDA": "wurtzite", "HSE06": "wurtzite"}, "changes": {"from": "AlN, stress-free", "the layered hexagonal (held flat) phase's energy over the wurtzite phase's, in meV per formula unit": {"r²SCAN+rVV10": 83.2, "r²SCAN": 79.1, "PBEsol": 78.0, "LDA": 85.8, "HSE06": 80.7, "methods_agree_on_the_sign": "yes"}, "the rock salt phase's energy over the wurtzite phase's, in meV per formula unit": {"r²SCAN+rVV10": 119.5, "r²SCAN": 112.9, "PBEsol": 113.9, "LDA": 126.0, "HSE06": 120.2, "methods_agree_on_the_sign": "yes"}, "the zinc blende phase's energy over the wurtzite phase's, in meV per formula unit": {"r²SCAN+rVV10": 3.8, "r²SCAN": 3.7, "PBEsol": 4.2, "LDA": 4.0, "HSE06": 4.1, "methods_agree_on_the_sign": "yes"}, "the wurtzite phase's gap, in eV": {"r²SCAN+rVV10": -1.0, "r²SCAN": -0.99, "PBEsol": -0.9, "LDA": -1.05, "HSE06": -0.88, "methods_agree_on_the_sign": "yes"}, "the wurtzite phase's last filled and first empty levels, in eV": {"HSE06": [0.48, -0.39]}}, "phases": {"wurtzite": {"search": "PET-MAD relaxed 51 starts, of which 51 kept this phase, and r²SCAN+rVV10 refined 2.", "r²SCAN+rVV10": {"a_A": 3.117, "c_A": 5.0, "c_over_a": 1.604, "mean_u": 0.3812, "least_and_most_buckling_of_a_column_A": [0.32, 0.79], "volume_per_cation_site_A3": 21.04, "by_element": {"Al": {"coordination": 4.0, "bond_A": 1.894, "bader_charge_e": 2.5}, "B": {"coordination": 3.9, "bond_A": 1.666, "bader_charge_e": 2.17}, "La": {"coordination": 4.0, "bond_A": 2.286, "bader_charge_e": 1.79}, "N": {"coordination": 3.8, "bond_A": 1.879, "bader_charge_e": -2.45}}}, "r²SCAN": {"a_A": 3.122, "c_A": 5.007}, "PBEsol": {"a_A": 3.125, "c_A": 5.007}, "LDA": {"a_A": 3.1, "c_A": 4.968}, "gap_eV": {"r²SCAN+rVV10": 3.89, "r²SCAN": 3.91, "PBEsol": 3.21, "LDA": 3.37, "HSE06": 4.75}}, "layered hexagonal (held flat)": {"r²SCAN+rVV10": {"a_A": 3.32, "c_A": 4.25, "c_over_a": 1.28, "mean_u": 0.5, "least_and_most_buckling_of_a_column_A": [0.0, 0.0], "volume_per_cation_site_A3": 20.28, "by_element": {"Al": {"coordination": 4.4, "bond_A": 1.941, "bader_charge_e": 2.52}, "B": {"coordination": 2.5, "bond_A": 1.488, "bader_charge_e": 2.21}, "La": {"coordination": 4.8, "bond_A": 2.297, "bader_charge_e": 1.79}, "N": {"coordination": 4.0, "bond_A": 1.901, "bader_charge_e": -2.48}}}, "r²SCAN": {"a_A": 3.324, "c_A": 4.257}, "PBEsol": {"a_A": 3.331, "c_A": 4.243}, "LDA": {"a_A": 3.307, "c_A": 4.2}, "gap_eV": {"r²SCAN+rVV10": 2.96, "r²SCAN": 2.98, "PBEsol": 2.41, "LDA": 2.55, "HSE06": 3.7}, "last_filled_and_first_empty_levels'_shifts_from_the_wurtzite_phase_eV": {"HSE06": [0.84, -0.22]}}, "rock salt": {"search": "PET-MAD relaxed 59 starts, of which 59 kept this phase, and r²SCAN+rVV10 refined 4.", "r²SCAN+rVV10": {"a_A": 4.126, "volume_per_cation_site_A3": 17.56, "by_element": {"Al": {"coordination": 5.5, "bond_A": 2.023, "bader_charge_e": 2.53}, "La": {"coordination": 5.9, "bond_A": 2.327, "bader_charge_e": 1.79}, "B": {"coordination": 3.0, "bond_A": 1.496, "bader_charge_e": 2.25}, "N": {"coordination": 4.8, "bond_A": 1.958, "bader_charge_e": -2.49}}}, "r²SCAN": {"a_A": 4.133}, "PBEsol": {"a_A": 4.131}, "LDA": {"a_A": 4.097}, "gap_eV": {"r²SCAN+rVV10": 3.98, "r²SCAN": 4.03, "PBEsol": 3.26, "LDA": 3.24, "HSE06": 4.71}, "last_filled_and_first_empty_levels'_shifts_from_the_wurtzite_phase_eV": {"HSE06": [0.48, 0.44]}}, "zinc blende": {"search": "PET-MAD relaxed 51 starts, of which 51 kept this phase, and r²SCAN+rVV10 refined 2.", "r²SCAN+rVV10": {"a_A": 4.385, "volume_per_cation_site_A3": 21.08, "by_element": {"Al": {"coordination": 4.0, "bond_A": 1.895, "bader_charge_e": 2.49}, "La": {"coordination": 4.0, "bond_A": 2.285, "bader_charge_e": 1.78}, "B": {"coordination": 3.8, "bond_A": 1.675, "bader_charge_e": 2.14}, "N": {"coordination": 3.8, "bond_A": 1.881, "bader_charge_e": -2.44}}}, "r²SCAN": {"a_A": 4.391}, "PBEsol": {"a_A": 4.394}, "LDA": {"a_A": 4.359}, "gap_eV": {"r²SCAN+rVV10": 3.23, "r²SCAN": 3.27, "PBEsol": 2.59, "LDA": 2.61, "HSE06": 3.92}, "last_filled_and_first_empty_levels'_shifts_from_the_wurtzite_phase_eV": {"HSE06": [0.09, -0.75]}}}, "r²SCAN+rVV10_structure_of_the_wurtzite_phase": {"cell_A": [[9.352, 0.0, 0.0], [0.0, 10.799, 0.0], [0.0, 0.0, 10.0]], "fractional_positions": {"Al": "0.0016 0.9997 0.9992; 0.1672 0.2458 0.0006; 0.0029 0.1650 0.2505; 0.1634 0.4145 0.2415; 0.0015 0.0000 0.5005; 0.1614 0.2408 0.4985; 0.9997 0.1661 0.7492; 0.1664 0.4128 0.7634; 0.9985 0.5009 0.0009; 0.1644 0.7536 0.0012; 0.0048 0.6702 0.2486; 0.1702 0.9208 0.2534; 0.9967 0.4981 0.4966; 0.1713 0.7622 0.4970; 0.0041 0.6659 0.7500; 0.1700 0.9182 0.7427; 0.3321 0.0014 0.9982; 0.4994 0.2450 0.9947; 0.3309 0.1629 0.2535; 0.5029 0.4018 0.2392; 0.5052 0.2428 0.5015; 0.3334 0.1714 0.7432; 0.3367 0.4982 0.9889; 0.4974 0.7579 0.9932; 0.3290 0.6756 0.2391; 0.4909 0.9260 0.2529; 0.4933 0.7659 0.5118; 0.3345 0.6673 0.7652; 0.4973 0.9244 0.7457; 0.6664 0.0006 0.9998; 0.8352 0.2487 0.9997; 0.6671 0.1643 0.2487; 0.8346 0.4073 0.2474; 0.6652 0.0014 0.5000; 0.8335 0.2493 0.4980; 0.6654 0.1726 0.7502; 0.8326 0.4134 0.7497; 0.6684 0.4914 0.9845; 0.8376 0.7521 0.9920; 0.8386 0.9201 0.2479; 0.6671 0.4906 0.5161; 0.8358 0.7502 0.5135; 0.6611 0.6643 0.7444; 0.8326 0.9199 0.7516", "B": "0.3336 0.0061 0.5044; 0.4968 0.4140 0.7686", "La": "0.3382 0.5005 0.5088; 0.6632 0.6579 0.2540", "N": "0.0046 0.0020 0.1906; 0.1683 0.2472 0.1896; 0.9956 0.1622 0.4399; 0.1425 0.3997 0.4268; 0.0001 0.9995 0.6895; 0.1649 0.2522 0.6888; 0.0007 0.1653 0.9389; 0.1634 0.4134 0.9507; 0.9955 0.5025 0.1902; 0.1636 0.7557 0.1897; 0.0025 0.6695 0.4417; 0.1826 0.9326 0.4477; 0.0033 0.4991 0.6888; 0.1719 0.7471 0.6879; 0.0037 0.6654 0.9378; 0.1679 0.9177 0.9342; 0.3286 0.0041 0.1865; 0.4956 0.2381 0.1850; 0.3341 0.1511 0.4488; 0.5285 0.3988 0.4240; 0.3335 0.0055 0.6690; 0.4982 0.2682 0.6955; 0.3317 0.1652 0.9331; 0.5027 0.4084 0.9264; 0.3382 0.5003 0.1916; 0.4782 0.7708 0.1765; 0.3376 0.6971 0.4251; 0.4842 0.9332 0.4485; 0.3494 0.4913 0.7410; 0.4924 0.7548 0.7003; 0.3307 0.6698 0.9495; 0.4989 0.9239 0.9339; 0.6662 0.9978 0.1920; 0.8373 0.2429 0.1903; 0.6703 0.1635 0.4396; 0.8304 0.4187 0.4408; 0.6663 0.0044 0.6895; 0.8340 0.2494 0.6880; 0.6688 0.1665 0.9396; 0.8399 0.4135 0.9354; 0.6684 0.4640 0.1668; 0.8571 0.7628 0.1777; 0.6609 0.6655 0.4908; 0.8324 0.9126 0.4411; 0.6462 0.4867 0.7067; 0.8361 0.7507 0.7011; 0.6653 0.6659 0.9434; 0.8332 0.9200 0.9393"}}, "run_times": ["one phase's search with PET-MAD, and its r²SCAN+rVV10 relaxations in our DFT code, 6 runs (96 atoms): 109 to 391 s each on 8 vCPUs (AMD EPYC 9755, Intel Xeon).", "one route's r²SCAN+rVV10 relaxations and elastic bands in our DFT code, with starts and steps from PET-MAD (96 atoms): 628 s on 8 vCPUs (Intel Xeon 6975P-C).", "r²SCAN+rVV10 single points in our DFT code, with a search for lower electronic states and Bader charges (96 atoms): 450 s on 8 vCPUs (AMD EPYC 9755).", "the phases, bands and saddle relaxed again in r²SCAN, in our DFT code, with steps from PET-MAD (96 atoms): 631 s on 8 vCPUs (AMD EPYC 9755).", "r²SCAN single points in our DFT code, with a search for lower electronic states (96 atoms): 101 s on 8 vCPUs (AMD EPYC 9755).", "the phases, bands and saddle relaxed again in PBEsol, in our DFT code, with steps from PET-MAD (96 atoms): 547 s on 8 vCPUs (AMD EPYC 9755).", "PBEsol single points in our DFT code, with a search for lower electronic states (96 atoms): 67 s on 8 vCPUs (AMD EPYC 9755).", "the phases, bands and saddle relaxed again in LDA, in our DFT code, with steps from PET-MAD (96 atoms): 391 s on 8 vCPUs (AMD EPYC 9755).", "LDA single points in our DFT code, with a search for lower electronic states (96 atoms): 68 s on 8 vCPUs (AMD EPYC 9755).", "HSE06 single points in our DFT code, with a search for lower electronic states (96 atoms): 31 s on one H100."]}